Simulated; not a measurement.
{"material": "Hf0.5Zr0.5O2 with La on 3.12% of the cation sites, Sc on 3.12% of the cation sites and compensating vacancies on 1.56% of the O sites, stress-free", "wanted": "its permittivity, stiffness and piezoelectric constants", "series": ["Hf0.5Zr0.5O2 with 1 La on cation sites, 1 X on cation sites and 1 anion vacancy, in a cell of 32 formula units, stress-free: the element X changes", "Fluorite oxides with 1 La on cation sites, 1 Sc on cation sites and 1 anion vacancy, in a cell of 32 formula units, stress-free: the host changes", "Hf0.5Zr0.5O2 with 1 X on cation sites, 1 Sc on cation sites and 1 anion vacancy, in a cell of 32 formula units, stress-free: the element X changes", "Hf0.5Zr0.5O2 with n La on cation sites, n Sc on cation sites and n anion vacancies, in a cell of 32 formula units, stress-free: the number n changes"], "method": "Plane-wave PAW DFT in our DFT code, at 0 K, in a neutral periodic cell of 32 formula units, Hf15Zr15LaScO63, with a smooth cutoff centred at 570 eV (510 in HSE06). Structures were searched with the learned potential PET-MAD, and relaxed on the forces of r²SCAN+rVV10. The cations are in one fixed quasi-random arrangement. Vacancies and guest anions are on the lowest sites that a search of each stress-free phase found. The search for the tetragonal phase leans against forms in which Hf and Zr lose their eighth bond, so such a form can lie lower. The cell's edges are relaxed and its angles held, but for the monoclinic one. Values in r²SCAN, PBEsol, LDA and HSE06 are each relaxed again in that functional, on its own lattice. Gaps are between the last filled and the first empty level on four k-points that include Γ, after a search for lower electronic states. Optical permittivities and Born charges are by perturbation theory, on k-points that our DFT code refines. The ions' harmonic response, the stiffness and the Berry phases are by finite differences on the k-point (¼, ¼, ¼), and in HSE06 on those four points.", "definitions": "Permittivities are relative and at fixed strain, stiffnesses are at fixed field, and piezoelectric constants are the proper ones. All are those of one domain, with no part from moving walls, hopping defects or a change of phase. Axes 1, 2 and 3 are x, y and z, which lie along or near each cell's a, b and c. In the polar phase a is the long axis, and c points along the polarisation as counted from the fluorite structure. The tetragonal phase has a cell like the fluorite's, and its fourfold axis is that of its largest shift, which is usually a. d33f is along c, with the plane across it clamped. A mean is a third of the trace. The effective polar frequency is that at which one vibration with all the Born charges' strength would give the ions' part of the permittivity. The shifts are means along axis 3, for a field or a strain along it, and linearity is tested only there. Coordinations are Hoppe's effective ones.", "known_errors": ["Mean errors of r²SCAN+rVV10 against measurements at room temperature, with marks that were set beforehand: monoclinic and polar fluorites' static permittivity, 17% on 4 values (mark 25%); bulk yttria-stabilised zirconia's static permittivity, 21% on 4 values (mark 20%) and 44% on 1 change with doping, which misses; doped tetragonal and cubic films' static permittivity, 41% on 6 values (mark 25%), which misses; yttria-stabilised zirconia's optical permittivity, 9% on 1 value (mark 10%).", "For HfO2 and its alloys alone, the sizes were off by these amounts: static permittivity −31 to +145% (8 values).", "For ZrO2 and its alloys alone, the sizes were off by these amounts: static permittivity −11 to +27% (6 values); optical permittivity +9% (1 value).", "Laboratories differ by up to about half on these permittivities. Stiffnesses, piezoelectric constants, strained films and uncompensated vacancies weren't checked against measurements.", "Against denser k-meshes, in one or two doped cells, the semilocal permittivities, stiffnesses and e33 moved by 0.2% at most, and the shears' e by under 2%, but the one k-point splits tetragonal HfO2's two equal principal values by up to 6%.", "In 16 polar cells VASP, along our DFT code's patterns of shifts, differed on average by 2.9% in the ions' part of ε33, 3.7% in e33 and 0.6% in C33.", "In 3 doped hafnias, the standard deviation between two or three quasi-random arrangements was 0 to 2% in the monoclinic phase's mean static permittivity, 1 to 5% in the polar one's, 18 to 39% in the tetragonal one's and 7 to 43% in e33.", "In 5 doped zirconias, the standard deviation between two or three quasi-random arrangements was 0 to 1% in the monoclinic phase's mean static permittivity, 1 to 10% in the polar one's, 2 to 7% in the tetragonal one's and 3 to 32% in e33."], "doubts": ["Some of these results are doubtful; see the notes after them."], "phases": {"polar orthorhombic (Pca2₁)": {"mean_static_permittivity": {"r²SCAN+rVV10": 23.4, "r²SCAN": 24.2, "PBEsol": 24.8, "LDA": 23.3, "HSE06": 23.3}, "static_permittivity_11_22_33": {"r²SCAN+rVV10": [20.6, 24.4, 25.2], "r²SCAN": [21.2, 25.4, 26.0], "PBEsol": [21.9, 26.3, 26.1], "LDA": [20.6, 24.6, 24.6], "HSE06": [20.4, 24.3, 25.1]}, "mean_optical_permittivity": {"r²SCAN+rVV10": 4.87, "r²SCAN": 4.85, "PBEsol": 5.3, "LDA": 5.31, "HSE06": 4.52}, "e33_C_per_m2": {"r²SCAN+rVV10": -1.52, "r²SCAN": -1.36, "PBEsol": -1.43, "LDA": -1.63, "HSE06": -1.32}, "e31_C_per_m2": {"r²SCAN+rVV10": -1.46, "r²SCAN": -1.7, "PBEsol": -1.38, "LDA": -1.07, "HSE06": -1.76}, "e32_C_per_m2": {"r²SCAN+rVV10": -1.76, "r²SCAN": -1.73, "PBEsol": -1.67, "LDA": -1.64, "HSE06": -1.66}, "e15_C_per_m2": {"r²SCAN+rVV10": -0.23, "r²SCAN": -0.29, "PBEsol": -0.22, "LDA": -0.14, "HSE06": -0.31}, "e24_C_per_m2": {"r²SCAN+rVV10": 0.61, "r²SCAN": 0.6, "PBEsol": 0.65, "LDA": 0.68, "HSE06": 0.51}, "d33_pm_per_V": {"r²SCAN+rVV10": -2.5, "r²SCAN": -1.8, "PBEsol": -2.4, "LDA": -3.2, "HSE06": -1.6}, "d31_pm_per_V": {"r²SCAN+rVV10": -1.9, "r²SCAN": -3.2, "PBEsol": -1.9, "LDA": -0.4, "HSE06": -3.6}, "d32_pm_per_V": {"r²SCAN+rVV10": -3.2, "r²SCAN": -2.9, "PBEsol": -3.1, "LDA": -3.1, "HSE06": -2.5}, "d15_pm_per_V": {"r²SCAN+rVV10": -2.6, "r²SCAN": -3.6, "PBEsol": -2.8, "LDA": -1.6, "HSE06": -3.9}, "d24_pm_per_V": {"r²SCAN+rVV10": 6.9, "r²SCAN": 6.9, "PBEsol": 8.0, "LDA": 7.8, "HSE06": 5.8}, "d33f_pm_per_V": {"r²SCAN+rVV10": -4.1, "r²SCAN": -3.62, "PBEsol": -3.98, "LDA": -4.39, "HSE06": -3.4}, "C11_C22_C33_GPa": {"r²SCAN+rVV10": [375, 375, 374], "r²SCAN": [355, 375, 377], "PBEsol": [361, 362, 361], "LDA": [395, 379, 373], "HSE06": [350, 387, 388]}, "C23_C13_C12_GPa": {"r²SCAN+rVV10": [121, 113, 144], "r²SCAN": [122, 106, 135], "PBEsol": [120, 113, 142], "LDA": [127, 129, 160], "HSE06": [124, 102, 133]}, "C44_C55_C66_GPa": {"r²SCAN+rVV10": [89, 86, 119], "r²SCAN": [87, 81, 114], "PBEsol": [82, 80, 113], "LDA": [87, 89, 122], "HSE06": [89, 79, 114]}, "Hill_bulk_and_shear_moduli_GPa": {"r²SCAN+rVV10": [209, 107], "r²SCAN": [203, 104], "PBEsol": [204, 101], "LDA": [219, 107], "HSE06": [204, 105]}, "gap_eV": {"r²SCAN+rVV10": 3.87, "r²SCAN": 3.9, "PBEsol": 3.41, "LDA": 3.39, "HSE06": 4.99}, "lattice_constants_A": {"r²SCAN+rVV10": [5.258, 5.046, 5.086], "r²SCAN": [5.274, 5.058, 5.101], "PBEsol": [5.249, 5.041, 5.079], "LDA": [5.204, 5.003, 5.036], "HSE06": [5.264, 5.054, 5.095]}, "what_explains_them_in_r²SCAN+rVV10": {"volume_per_cation_site_A3": 33.74, "density_g_per_cm3": 8.056, "by_element": {"La": {"coordination": 6.4, "bond_A": 2.397, "bader_charge_e": 2.12, "mean_born_charge_e": 4.25, "shift_against_O_pm_per_MV_per_cm": 0.91, "shift_against_O_pm_per_percent_of_strain": -2.37}, "Hf": {"coordination": 6.7, "bond_A": 2.129, "bader_charge_e": 2.73, "mean_born_charge_e": 5.23, "shift_against_O_pm_per_MV_per_cm": 0.81, "shift_against_O_pm_per_percent_of_strain": -1.05}, "Zr": {"coordination": 6.6, "bond_A": 2.143, "bader_charge_e": 2.69, "mean_born_charge_e": 5.31, "shift_against_O_pm_per_MV_per_cm": 0.87, "shift_against_O_pm_per_percent_of_strain": -1.13}, "Sc": {"coordination": 6.7, "bond_A": 2.17, "bader_charge_e": 2.14, "mean_born_charge_e": 4.04, "shift_against_O_pm_per_MV_per_cm": 0.83, "shift_against_O_pm_per_percent_of_strain": -1.02}, "O": {"coordination": 3.4, "bond_A": 2.138, "bader_charge_e": -1.36, "mean_born_charge_e": -2.64}}, "largest_shear_stress_that_the_held_shape_leaves_GPa": 0.2, "anions'_mean_polar_shift_A": 0.279, "vacancies'_and_guest_anions'_sites": [{"what": "anion vacancy", "bonded_sites": ["Hf", "La", "Zr"], "nearest_dopant_A": 2.0}], "effective_polar_frequency_per_cm": 302, "ions'_part_of_the_permittivity_33": {"linear": 20.4, "between fields of ±1 MV/cm": 20.4}, "with_the_ions_clamped": {"e33_C_per_m2": 0.6, "C33_GPa": 427}, "ions'_part_of_e33_C_per_m2": {"linear": -2.12, "between strains of ±0.5%": -2.12}}}, "tetragonal (P4₂/nmc)": {"mean_static_permittivity": {"r²SCAN+rVV10": 35.8, "r²SCAN": 35.7, "PBEsol": 34.9, "LDA": 33.3, "HSE06": 31.6}, "static_permittivity's_principal_values": {"r²SCAN+rVV10": [20.5, 39.9, 47.0], "r²SCAN": [20.1, 39.0, 47.9], "PBEsol": [21.6, 39.2, 43.8], "LDA": [22.1, 37.2, 40.6], "HSE06": [19.7, 34.8, 40.4]}, "mean_optical_permittivity": {"r²SCAN+rVV10": 4.87, "r²SCAN": 4.83, "PBEsol": 5.29, "LDA": 5.32, "HSE06": 4.51}, "Hill_bulk_and_shear_moduli_GPa": {"r²SCAN+rVV10": [184, 70]}, "gap_eV": {"r²SCAN+rVV10": 4.57, "r²SCAN": 4.58, "PBEsol": 4.05, "LDA": 4.06, "HSE06": 5.76}, "lattice_constants_A": {"r²SCAN+rVV10": [5.19, 5.093, 5.096], "r²SCAN": [5.215, 5.107, 5.11], "PBEsol": [5.178, 5.088, 5.092], "LDA": [5.117, 5.047, 5.05], "HSE06": [5.204, 5.101, 5.104]}, "share_of_Hf_and_Zr_with_eight_bonds_of_those_that_vacancies_allow": {"r²SCAN+rVV10": 0.53, "r²SCAN": 0.53, "PBEsol": 0.57, "LDA": 0.61, "HSE06": 0.5}, "what_explains_them_in_r²SCAN+rVV10": {"volume_per_cation_site_A3": 33.67, "density_g_per_cm3": 8.071, "by_element": {"La": {"coordination": 7.5, "bond_A": 2.45, "bader_charge_e": 2.15, "mean_born_charge_e": 4.2, "shift_against_O_pm_per_MV_per_cm": 1.05}, "Hf": {"coordination": 6.6, "bond_A": 2.132, "bader_charge_e": 2.73, "mean_born_charge_e": 5.25, "shift_against_O_pm_per_MV_per_cm": 1.6}, "Zr": {"coordination": 6.7, "bond_A": 2.151, "bader_charge_e": 2.69, "mean_born_charge_e": 5.35, "shift_against_O_pm_per_MV_per_cm": 1.47}, "Sc": {"coordination": 6.2, "bond_A": 2.152, "bader_charge_e": 2.13, "mean_born_charge_e": 3.94, "shift_against_O_pm_per_MV_per_cm": 1.31}, "O": {"coordination": 3.4, "bond_A": 2.145, "bader_charge_e": -1.36, "mean_born_charge_e": -2.65}}, "largest_shear_stress_that_the_held_shape_leaves_GPa": 1.2, "anions'_mean_tetragonal_shift_along_a_b_c_A": [0.26, 0.0, 0.02], "vacancies'_and_guest_anions'_sites": [{"what": "anion vacancy", "bonded_sites": ["Hf", "Sc", "Zr", "Zr"], "nearest_dopant_A": 2.1}], "effective_polar_frequency_per_cm": 233, "ions'_part_of_the_permittivity_33": {"linear": 35.9, "between fields of ±1 MV/cm": 37.2}}}, "monoclinic (P2₁/c)": {"mean_static_permittivity": {"r²SCAN+rVV10": 18.9, "r²SCAN": 19.3, "PBEsol": 19.8, "LDA": 18.8, "HSE06": 18.6}, "static_permittivity's_principal_values": {"r²SCAN+rVV10": [15.8, 19.9, 20.9], "r²SCAN": [16.3, 20.3, 21.4], "PBEsol": [16.6, 20.8, 22.1], "LDA": [15.7, 19.7, 21.0], "HSE06": [16.0, 19.3, 20.4]}, "mean_optical_permittivity": {"r²SCAN+rVV10": 4.71, "r²SCAN": 4.67, "PBEsol": 5.1, "LDA": 5.12, "HSE06": 4.36}, "Hill_bulk_and_shear_moduli_GPa": {"r²SCAN+rVV10": [173, 93]}, "gap_eV": {"r²SCAN+rVV10": 3.99, "r²SCAN": 4.04, "PBEsol": 3.51, "LDA": 3.46, "HSE06": 5.14}, "lattice_constants_A": {"r²SCAN+rVV10": [5.288, 5.121, 5.217], "r²SCAN": [5.322, 5.145, 5.215], "PBEsol": [5.294, 5.125, 5.204], "LDA": [5.238, 5.078, 5.171], "HSE06": [5.323, 5.151, 5.199]}, "what_explains_them_in_r²SCAN+rVV10": {"angles_deg": [90.0, 90.0, 99.0], "volume_per_cation_site_A3": 34.89, "density_g_per_cm3": 7.79, "by_element": {"La": {"coordination": 5.8, "bond_A": 2.363, "bader_charge_e": 2.13, "mean_born_charge_e": 4.32, "shift_against_O_pm_per_MV_per_cm": 0.7}, "Hf": {"coordination": 6.6, "bond_A": 2.124, "bader_charge_e": 2.72, "mean_born_charge_e": 5.17, "shift_against_O_pm_per_MV_per_cm": 0.54}, "Zr": {"coordination": 6.6, "bond_A": 2.139, "bader_charge_e": 2.68, "mean_born_charge_e": 5.22, "shift_against_O_pm_per_MV_per_cm": 0.56}, "Sc": {"coordination": 6.6, "bond_A": 2.157, "bader_charge_e": 2.13, "mean_born_charge_e": 4.0, "shift_against_O_pm_per_MV_per_cm": 0.62}, "O": {"coordination": 3.4, "bond_A": 2.136, "bader_charge_e": -1.35, "mean_born_charge_e": -2.61}}, "largest_shear_stress_that_the_held_shape_leaves_GPa": 0.4, "vacancies'_and_guest_anions'_sites": [{"what": "anion vacancy", "bonded_sites": ["Hf", "La", "Zr"], "nearest_dopant_A": 2.1}], "effective_polar_frequency_per_cm": 339, "ions'_part_of_the_permittivity_33": {"linear": 15.0, "between fields of ±1 MV/cm": 15.1}}}}, "changes": {"from": "Hf0.5Zr0.5O2, stress-free", "the polar phase's mean static permittivity": {"r²SCAN+rVV10": 0.5, "r²SCAN": 0.6, "PBEsol": 0.6, "LDA": 0.6, "HSE06": 0.6, "methods_agree_on_the_sign": "yes"}, "the polar phase's e33, in C/m²": {"r²SCAN+rVV10": 0.0, "r²SCAN": 0.01, "PBEsol": 0.01, "LDA": -0.02, "HSE06": 0.03, "methods_agree_on_the_sign": "no"}, "the polar phase's d33 with its plane clamped, in pm/V": {"r²SCAN+rVV10": -0.22, "r²SCAN": -0.14, "PBEsol": -0.16, "LDA": -0.23, "HSE06": -0.08, "methods_agree_on_the_sign": "yes"}, "the tetragonal phase's mean static permittivity": {"r²SCAN+rVV10": -24.4, "r²SCAN": -41.6, "PBEsol": -28.5, "LDA": -12.9, "HSE06": -31.3, "methods_agree_on_the_sign": "yes"}, "the monoclinic phase's mean static permittivity": {"r²SCAN+rVV10": 0.4, "r²SCAN": 0.5, "PBEsol": 0.4, "LDA": 0.3, "HSE06": 0.5, "methods_agree_on_the_sign": "yes"}}, "r²SCAN+rVV10_structure_of_the_polar_phase": {"cell_A": [[10.517, 0.0, 0.0], [0.0, 10.093, 0.0], [0.0, 0.0, 10.171]], "fractional_positions": {"La": "0.9978 0.0103 0.9996", "Hf": "0.9823 0.9892 0.5006; 0.0150 0.7559 0.2504; 0.9792 0.4945 0.5046; 0.0128 0.2635 0.7440; 0.7335 0.7573 0.5002; 0.7291 0.2587 0.5023; 0.5193 0.7553 0.7504; 0.5159 0.7580 0.2502; 0.4894 0.4937 0.9981; 0.4839 0.4907 0.4996; 0.5178 0.2606 0.7482; 0.2645 0.9870 0.2549; 0.2358 0.7531 0.0001; 0.2320 0.7582 0.5011; 0.2526 0.2635 0.9886", "Zr": "0.0114 0.7547 0.7510; 0.9830 0.4853 0.9972; 0.0102 0.2669 0.2702; 0.7642 0.9909 0.7461; 0.7639 0.9887 0.2508; 0.7368 0.7574 0.9989; 0.7645 0.4926 0.2502; 0.7301 0.2604 0.9983; 0.4832 0.9887 0.9996; 0.4827 0.9880 0.5019; 0.5146 0.2570 0.2509; 0.2638 0.9862 0.7532; 0.2658 0.4943 0.7460; 0.2656 0.4920 0.2477; 0.2351 0.2562 0.4987", "Sc": "0.7641 0.4914 0.7485", "O": "0.8648 0.8566 0.8716; 0.8818 0.8533 0.6226; 0.8671 0.8542 0.3769; 0.8797 0.8449 0.1293; 0.9338 0.5860 0.8228; 0.8172 0.5917 0.5675; 0.9337 0.5871 0.3216; 0.8156 0.5836 0.0683; 0.8718 0.3446 0.8774; 0.8800 0.3544 0.6241; 0.8640 0.3555 0.3800; 0.8869 0.3496 0.1289; 0.9276 0.0921 0.7906; 0.8117 0.0853 0.5541; 0.9392 0.0848 0.3065; 0.8053 0.0945 0.0732; 0.6134 0.8955 0.8749; 0.6314 0.8911 0.6238; 0.6145 0.8923 0.3749; 0.6322 0.8931 0.1250; 0.6817 0.6604 0.8203; 0.5654 0.6589 0.5681; 0.6830 0.6601 0.3198; 0.5663 0.6592 0.0727; 0.6146 0.3925 0.8754; 0.6293 0.3933 0.6246; 0.6153 0.3938 0.3758; 0.6336 0.3938 0.1254; 0.6776 0.1579 0.8188; 0.5646 0.1569 0.5720; 0.6818 0.1601 0.3205; 0.5557 0.1599 0.0694; 0.3679 0.8524 0.8763; 0.3808 0.8533 0.6273; 0.3658 0.8515 0.3766; 0.3849 0.8560 0.1262; 0.4335 0.5909 0.8205; 0.3173 0.5898 0.5673; 0.4327 0.5876 0.3168; 0.3165 0.5839 0.0671; 0.3716 0.3586 0.8682; 0.3833 0.3536 0.6210; 0.3645 0.3554 0.3709; 0.3877 0.3566 0.1197; 0.4217 0.0976 0.8268; 0.3137 0.0887 0.5738; 0.4298 0.0881 0.3212; 0.2917 0.0877 0.0731; 0.1239 0.8798 0.8714; 0.1300 0.8956 0.6238; 0.1153 0.8923 0.3768; 0.1417 0.8775 0.1330; 0.1824 0.6538 0.8227; 0.0685 0.6577 0.5724; 0.1844 0.6576 0.3238; 0.0721 0.6443 0.0786; 0.1230 0.3914 0.8746; 0.1320 0.3925 0.6243; 0.1161 0.4000 0.3773; 0.1316 0.3525 0.1219; 0.1651 0.1481 0.8409; 0.0635 0.1626 0.5624; 0.1792 0.1569 0.3189"}}, "notes_on_the_results": {"doubts": ["In every method the tetragonal cell has distorted with the cell's own period, and only 50 to 61% of the Hf and Zr that could have eight bonds keep them. That can halve its permittivity."]}, "run_times": ["one phase's search with PET-MAD, and its r²SCAN+rVV10 relaxations in our DFT code, 6 runs (95 atoms): 1,585 to 6,492 s each on 8 vCPUs (Intel Xeon).", "r²SCAN+rVV10 relaxations and responses to fields and strains, for 3 phases, in our DFT code (95 atoms): 3,639 s on 16 vCPUs (AMD EPYC).", "the phases relaxed again in r²SCAN, in our DFT code, with steps from PET-MAD (95 atoms): 595 s on 8 vCPUs (Intel Xeon).", "r²SCAN relaxations and responses to fields and strains, for 3 phases, in our DFT code (95 atoms): 3,398 s on 16 vCPUs (AMD EPYC 9755).", "the phases relaxed again in PBEsol, in our DFT code, with steps from PET-MAD (95 atoms): 476 s on 8 vCPUs (Intel Xeon).", "PBEsol relaxations and responses to fields and strains, for 3 phases, in our DFT code (95 atoms): 1,902 s on 16 vCPUs (Intel Xeon).", "the phases relaxed again in LDA, in our DFT code, with steps from PET-MAD (95 atoms): 880 s on 8 vCPUs (Intel Xeon).", "LDA relaxations and responses to fields and strains, for 3 phases, in our DFT code (95 atoms): 2,091 s on 16 vCPUs (Intel Xeon).", "HSE06 relaxations and responses to fields and strains, for 3 phases, in our DFT code (95 atoms): 19,405 s on 16 vCPUs (AMD EPYC)."]}